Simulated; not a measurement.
{"series": "H replaced by I, on Si(110), with one H on each top Si atom", "what_changes": "the coverage", "about": "These values are gathered from the members' own records, and the series may have further members that aren't given here. A pair of members is compared in the methods that have both. The methods disagree on it if two put it in opposite orders, each by more than any stated margin, and it's otherwise too close to tell if one is within that margin. Signs are counted likewise. A percentage is null where the mean size is within the margin. Agreement between methods doesn't show that they're right.", "quantities": [{"quantity": "the mean energy of H(surface) + HI(g) → I(surface) + H₂(g), in eV", "methods_and_checks": ["r²SCAN+rVV10, on the lowest structures that a search on learned potentials and DFT's relaxations found. A mean or a change counts from the starting surface. RPBE, rev-vdW-DF2 and HSE06 are single points on the r²SCAN+rVV10 structures and lattice, and of those only rev-vdW-DF2 has dispersion. The cell keeps the untreated lattice, so a modified layer can be strained. Energies have no zero-point, thermal or spin–orbit terms, and none is a barrier. Against measurements, r²SCAN+rVV10 overbound atoms on metals by a mean 12% of their bonds (28% for halogens), where RPBE erred by 5%, and its shifts of levels were off by 38%. Both missed our marks. No binding energy was checked on a semiconductor."], "members": [{"member": "0.8 per nm², or 1/6 for each (1×1) cell of the unreconstructed face", "note": "The added atoms lie on the surface, and break none of its back bonds.", "r²SCAN+rVV10": -0.89, "RPBE": -0.51, "rev-vdW-DF2": -0.88, "HSE06": -0.63}, {"member": "2.4 per nm², or 1/2 for each (1×1) cell of the unreconstructed face", "note": "The added atoms lie on the surface, and break none of its back bonds.", "r²SCAN+rVV10": -0.89, "RPBE": -0.5, "rev-vdW-DF2": -0.88, "HSE06": -0.62}, {"member": "4.8 per nm², or 1 for each (1×1) cell of the unreconstructed face", "note": "The added atoms lie on the surface, and break none of its back bonds.", "r²SCAN+rVV10": -0.77, "RPBE": -0.32, "rev-vdW-DF2": -0.76, "HSE06": -0.48}, {"member": "7.2 per nm², or 3/2 for each (1×1) cell of the unreconstructed face", "note": "Back bonds broken in the cell, besides those of the atoms that were exchanged: 3. Added atoms that lie beneath a neighbour: 0. Atoms other than H, N, O, S and halogens that lie over 1.2 Å from the starting places that they best match: 3 Si (up to 3.6 Å). New bonds among the surface's own atoms: 3 Si–Si.", "r²SCAN+rVV10": -0.65, "RPBE": -0.24, "rev-vdW-DF2": -0.65, "HSE06": -0.37}, {"member": "9.6 per nm², or 2 for each (1×1) cell of the unreconstructed face", "note": "Back bonds broken in the cell, besides those of the atoms that were exchanged: 3. Added atoms that lie beneath a neighbour: 0. Atoms other than H, N, O, S and halogens that lie over 1.2 Å from the starting places that they best match: 6 Si (up to 4.2 Å). New bonds among the surface's own atoms: 3 Si–Si.", "r²SCAN+rVV10": -0.51, "RPBE": -0.03, "rev-vdW-DF2": -0.51, "HSE06": -0.2}], "agreement": {"margin": 0.03, "all methods": {"on_each_member's_sign": {"agree": 4, "disagree": 0, "too_close_to_tell": 1}, "on_each_pair's_order": {"agree": 9, "disagree": 0, "too_close_to_tell": 1}}, "RPBE against r²SCAN+rVV10": {"on_each_member's_sign": {"agree": 4, "disagree": 0, "too_close_to_tell": 1}, "on_each_pair's_order": {"agree": 9, "disagree": 0, "too_close_to_tell": 1}, "mean_difference": 0.422, "mean_absolute_difference_as_percent_of_the_mean_size": 56.9, "mean_absolute_difference_in_changes_between_members_as_percent_of_their_mean_size": 26.0}, "rev-vdW-DF2 against r²SCAN+rVV10": {"on_each_member's_sign": {"agree": 5, "disagree": 0}, "on_each_pair's_order": {"agree": 9, "disagree": 0, "too_close_to_tell": 1}, "mean_difference": 0.006, "mean_absolute_difference_as_percent_of_the_mean_size": 0.8, "mean_absolute_difference_in_changes_between_members_as_percent_of_their_mean_size": 3.0}, "HSE06 against r²SCAN+rVV10": {"on_each_member's_sign": {"agree": 5, "disagree": 0}, "on_each_pair's_order": {"agree": 9, "disagree": 0, "too_close_to_tell": 1}, "mean_difference": 0.282, "mean_absolute_difference_as_percent_of_the_mean_size": 38.0, "mean_absolute_difference_in_changes_between_members_as_percent_of_their_mean_size": 12.0}}}, {"quantity": "the rise of the vacuum level over the slab's inside, in eV", "methods_and_checks": [{"for": ["0.8 per nm², or 1/6 for each (1×1) cell of the unreconstructed face", "2.4 per nm², or 1/2 for each (1×1) cell of the unreconstructed face", "4.8 per nm², or 1 for each (1×1) cell of the unreconstructed face"], "about": "r²SCAN+rVV10, on the lowest structures that a search on learned potentials and DFT's relaxations found. A mean or a change counts from the starting surface. RPBE, rev-vdW-DF2 and HSE06 are single points on the r²SCAN+rVV10 structures and lattice, and of those only rev-vdW-DF2 has dispersion. The cell keeps the untreated lattice, so a modified layer can be strained. Energies have no zero-point, thermal or spin–orbit terms, and none is a barrier. Against measurements, r²SCAN+rVV10 overbound atoms on metals by a mean 12% of their bonds (28% for halogens), where RPBE erred by 5%, and its shifts of levels were off by 38%. Both missed our marks. No binding energy was checked on a semiconductor."}, {"for": ["7.2 per nm², or 3/2 for each (1×1) cell of the unreconstructed face", "9.6 per nm², or 2 for each (1×1) cell of the unreconstructed face"], "about": "r²SCAN+rVV10, on the lowest structures that a search on learned potentials and DFT's relaxations found. A mean or a change counts from the starting surface. RPBE, rev-vdW-DF2 and HSE06 are single points on the r²SCAN+rVV10 structures and lattice, and of those only rev-vdW-DF2 has dispersion. The cell keeps the untreated lattice, so a modified layer can be strained. Energies have no zero-point, thermal or spin–orbit terms, and none is a barrier. Against measurements, r²SCAN+rVV10 overbound atoms on metals by a mean 12% of their bonds (28% for halogens), where RPBE erred by 5%, and its shifts of levels were off by 38%. Both missed our marks. No binding energy was checked on a semiconductor. A rebuilt layer's shift of levels depends on the structure that its search ended in, which all the methods share. In 76 such layers a second search moved it by a mean 22% (0.24 eV) in r²SCAN+rVV10, and by up to 2 eV, with a change of sign. It moved 78 plain overlayers' shifts by a mean 4%, and seven of those by 0.05 to 0.5 eV."}], "members": [{"member": "0.8 per nm², or 1/6 for each (1×1) cell of the unreconstructed face", "r²SCAN+rVV10": 0.17, "RPBE": 0.15, "rev-vdW-DF2": 0.16, "HSE06": 0.18}, {"member": "2.4 per nm², or 1/2 for each (1×1) cell of the unreconstructed face", "r²SCAN+rVV10": 0.4, "RPBE": 0.37, "rev-vdW-DF2": 0.37, "HSE06": 0.43}, {"member": "4.8 per nm², or 1 for each (1×1) cell of the unreconstructed face", "r²SCAN+rVV10": 0.53, "RPBE": 0.46, "rev-vdW-DF2": 0.48, "HSE06": 0.58}, {"member": "7.2 per nm², or 3/2 for each (1×1) cell of the unreconstructed face", "r²SCAN+rVV10": 0.53, "RPBE": 0.44, "rev-vdW-DF2": 0.47, "HSE06": 0.58}, {"member": "9.6 per nm², or 2 for each (1×1) cell of the unreconstructed face", "r²SCAN+rVV10": 0.62, "RPBE": 0.49, "rev-vdW-DF2": 0.55, "HSE06": 0.68}], "agreement": {"margin": 0.03, "all methods": {"on_each_member's_sign": {"agree": 5, "disagree": 0}, "on_each_pair's_order": {"agree": 8, "disagree": 0, "too_close_to_tell": 2}}, "RPBE against r²SCAN+rVV10": {"on_each_member's_sign": {"agree": 5, "disagree": 0}, "on_each_pair's_order": {"agree": 8, "disagree": 0, "too_close_to_tell": 2}, "mean_difference": -0.068, "mean_absolute_difference_as_percent_of_the_mean_size": 15.1, "mean_absolute_difference_in_changes_between_members_as_percent_of_their_mean_size": 27.2}, "rev-vdW-DF2 against r²SCAN+rVV10": {"on_each_member's_sign": {"agree": 5, "disagree": 0}, "on_each_pair's_order": {"agree": 9, "disagree": 0, "too_close_to_tell": 1}, "mean_difference": -0.044, "mean_absolute_difference_as_percent_of_the_mean_size": 9.8, "mean_absolute_difference_in_changes_between_members_as_percent_of_their_mean_size": 14.6}, "HSE06 against r²SCAN+rVV10": {"on_each_member's_sign": {"agree": 5, "disagree": 0}, "on_each_pair's_order": {"agree": 9, "disagree": 0, "too_close_to_tell": 1}, "mean_difference": 0.04, "mean_absolute_difference_as_percent_of_the_mean_size": 8.9, "mean_absolute_difference_in_changes_between_members_as_percent_of_their_mean_size": 11.7}}}, {"quantity": "the energy to take off SiI(g), in eV", "methods_and_checks": ["r²SCAN+rVV10. Each value is one local removal from the lowest structure that a search found, with ligands from within 5 Å. What stays behind was only relaxed, so a value is an upper bound, and can jump by several eV between members with the atom that was within reach and how well its hole heals. All the methods share those structures, so their agreement doesn't make such a jump a trend in etching. None has been checked against a measurement. RPBE, rev-vdW-DF2 and HSE06 are single points on the r²SCAN+rVV10 structures and lattice, and of those only rev-vdW-DF2 has dispersion. The cell keeps the untreated lattice, so a modified layer can be strained. Energies have no zero-point, thermal or spin–orbit terms, and none is a barrier."], "members": [{"member": "0.8 per nm², or 1/6 for each (1×1) cell of the unreconstructed face", "note": "Bonds cut: 3 Si–Si. It had 1 of its 1 ligand already. Its own record lists a doubt.", "r²SCAN+rVV10": 5.72, "RPBE": 4.42, "rev-vdW-DF2": 5.23, "HSE06": 5.44}, {"member": "2.4 per nm², or 1/2 for each (1×1) cell of the unreconstructed face", "note": "Bonds cut: 3 Si–Si. It had 1 of its 1 ligand already. Its own record lists a doubt.", "r²SCAN+rVV10": 5.74, "RPBE": 4.38, "rev-vdW-DF2": 5.25, "HSE06": 5.42}, {"member": "4.8 per nm², or 1 for each (1×1) cell of the unreconstructed face", "note": "Bonds cut: 3 Si–Si. It had 1 of its 1 ligand already. Its own record lists a doubt.", "r²SCAN+rVV10": 5.19, "RPBE": 3.64, "rev-vdW-DF2": 4.7, "HSE06": 4.84}, {"member": "7.2 per nm², or 3/2 for each (1×1) cell of the unreconstructed face", "note": "Bonds cut: 3 Si–Si. It had 1 of its 1 ligand already.", "r²SCAN+rVV10": 5.23, "RPBE": 3.74, "rev-vdW-DF2": 4.87, "HSE06": 4.79}, {"member": "9.6 per nm², or 2 for each (1×1) cell of the unreconstructed face", "note": "Bonds cut: 3 Si–Si. It had 1 of its 1 ligand already.", "r²SCAN+rVV10": 4.84, "RPBE": 3.08, "rev-vdW-DF2": 4.35, "HSE06": 4.42}], "agreement": {"margin": 0.03, "all methods": {"on_each_member's_sign": {"agree": 5, "disagree": 0}, "on_each_pair's_order": {"agree": 8, "disagree": 1, "too_close_to_tell": 1}}, "RPBE against r²SCAN+rVV10": {"on_each_member's_sign": {"agree": 5, "disagree": 0}, "on_each_pair's_order": {"agree": 9, "disagree": 0, "too_close_to_tell": 1}, "mean_difference": -1.49, "mean_absolute_difference_as_percent_of_the_mean_size": 27.9, "mean_absolute_difference_in_changes_between_members_as_percent_of_their_mean_size": 47.6}, "rev-vdW-DF2 against r²SCAN+rVV10": {"on_each_member's_sign": {"agree": 5, "disagree": 0}, "on_each_pair's_order": {"agree": 9, "disagree": 0, "too_close_to_tell": 1}, "mean_difference": -0.464, "mean_absolute_difference_as_percent_of_the_mean_size": 8.7, "mean_absolute_difference_in_changes_between_members_as_percent_of_their_mean_size": 11.2}, "HSE06 against r²SCAN+rVV10": {"on_each_member's_sign": {"agree": 5, "disagree": 0}, "on_each_pair's_order": {"agree": 8, "disagree": 1, "too_close_to_tell": 1}, "mean_difference": -0.362, "mean_absolute_difference_as_percent_of_the_mean_size": 6.8, "mean_absolute_difference_in_changes_between_members_as_percent_of_their_mean_size": 18.0}}}, {"quantity": "the energy to take off SiI₂(g), in eV", "methods_and_checks": ["r²SCAN+rVV10. Each value is one local removal from the lowest structure that a search found, with ligands from within 5 Å. What stays behind was only relaxed, so a value is an upper bound, and can jump by several eV between members with the atom that was within reach and how well its hole heals. All the methods share those structures, so their agreement doesn't make such a jump a trend in etching. None has been checked against a measurement. RPBE, rev-vdW-DF2 and HSE06 are single points on the r²SCAN+rVV10 structures and lattice, and of those only rev-vdW-DF2 has dispersion. The cell keeps the untreated lattice, so a modified layer can be strained. Energies have no zero-point, thermal or spin–orbit terms, and none is a barrier."], "members": [{"member": "2.4 per nm², or 1/2 for each (1×1) cell of the unreconstructed face", "note": "Bonds cut: 3 Si–Si and 1 Si–I. It had 1 of its 2 ligands, and took 1 from other atoms. Its own record lists a doubt.", "r²SCAN+rVV10": 5.62, "RPBE": 3.91, "rev-vdW-DF2": 5.1, "HSE06": 5.18}, {"member": "4.8 per nm², or 1 for each (1×1) cell of the unreconstructed face", "note": "Bonds cut: 1 Si–I and 3 Si–Si. It had 1 of its 2 ligands, and took 1 from other atoms.", "r²SCAN+rVV10": 4.58, "RPBE": 2.6, "rev-vdW-DF2": 3.97, "HSE06": 3.89}, {"member": "7.2 per nm², or 3/2 for each (1×1) cell of the unreconstructed face", "note": "Bonds cut: 3 Si–Si and 1 Si–I. It had 1 of its 2 ligands, and took 1 from other atoms.", "r²SCAN+rVV10": 4.23, "RPBE": 1.93, "rev-vdW-DF2": 3.61, "HSE06": 3.49}, {"member": "9.6 per nm², or 2 for each (1×1) cell of the unreconstructed face", "note": "Bonds cut: 3 Si–Si and 1 Si–I. It had 1 of its 2 ligands, and took 1 from other atoms.", "r²SCAN+rVV10": 3.15, "RPBE": 0.83, "rev-vdW-DF2": 2.57, "HSE06": 2.28}], "agreement": {"margin": 0.03, "all methods": {"on_each_member's_sign": {"agree": 4, "disagree": 0}, "on_each_pair's_order": {"agree": 6, "disagree": 0}}, "RPBE against r²SCAN+rVV10": {"on_each_member's_sign": {"agree": 4, "disagree": 0}, "on_each_pair's_order": {"agree": 6, "disagree": 0}, "mean_difference": -2.08, "mean_absolute_difference_as_percent_of_the_mean_size": 47.3, "mean_absolute_difference_in_changes_between_members_as_percent_of_their_mean_size": 27.7}, "rev-vdW-DF2 against r²SCAN+rVV10": {"on_each_member's_sign": {"agree": 4, "disagree": 0}, "on_each_pair's_order": {"agree": 6, "disagree": 0}, "mean_difference": -0.583, "mean_absolute_difference_as_percent_of_the_mean_size": 13.3, "mean_absolute_difference_in_changes_between_members_as_percent_of_their_mean_size": 4.3}, "HSE06 against r²SCAN+rVV10": {"on_each_member's_sign": {"agree": 4, "disagree": 0}, "on_each_pair's_order": {"agree": 6, "disagree": 0}, "mean_difference": -0.685, "mean_absolute_difference_as_percent_of_the_mean_size": 15.6, "mean_absolute_difference_in_changes_between_members_as_percent_of_their_mean_size": 17.3}}}, {"quantity": "the energy to take off SiI₄(g), in eV", "methods_and_checks": ["r²SCAN+rVV10. Each value is one local removal from the lowest structure that a search found, with ligands from within 5 Å. What stays behind was only relaxed, so a value is an upper bound, and can jump by several eV between members with the atom that was within reach and how well its hole heals. All the methods share those structures, so their agreement doesn't make such a jump a trend in etching. None has been checked against a measurement. RPBE, rev-vdW-DF2 and HSE06 are single points on the r²SCAN+rVV10 structures and lattice, and of those only rev-vdW-DF2 has dispersion. The cell keeps the untreated lattice, so a modified layer can be strained. Energies have no zero-point, thermal or spin–orbit terms, and none is a barrier."], "members": [{"member": "4.8 per nm², or 1 for each (1×1) cell of the unreconstructed face", "note": "Bonds cut: 3 Si–Si and 3 Si–I. It had 1 of its 4 ligands, and took 3 from other atoms. Its own record lists a doubt.", "r²SCAN+rVV10": 5.85, "RPBE": 3.44, "rev-vdW-DF2": 5.62, "HSE06": 5.18}, {"member": "7.2 per nm², or 3/2 for each (1×1) cell of the unreconstructed face", "note": "Bonds cut: 3 Si–Si and 3 Si–I. It had 1 of its 4 ligands, and took 3 from other atoms.", "r²SCAN+rVV10": 5.11, "RPBE": 2.27, "rev-vdW-DF2": 4.5, "HSE06": 4.08}, {"member": "9.6 per nm², or 2 for each (1×1) cell of the unreconstructed face", "note": "Bonds cut: 3 Si–Si and 3 Si–I. It had 1 of its 4 ligands, and took 3 from other atoms.", "r²SCAN+rVV10": 3.31, "RPBE": -0.16, "rev-vdW-DF2": 2.79, "HSE06": 2.03}], "agreement": {"margin": 0.03, "all methods": {"on_each_member's_sign": {"agree": 2, "disagree": 1}, "on_each_pair's_order": {"agree": 3, "disagree": 0}}, "RPBE against r²SCAN+rVV10": {"on_each_member's_sign": {"agree": 2, "disagree": 1}, "on_each_pair's_order": {"agree": 3, "disagree": 0}, "mean_difference": -2.91, "mean_absolute_difference_as_percent_of_the_mean_size": 61.1, "mean_absolute_difference_in_changes_between_members_as_percent_of_their_mean_size": 41.7}, "rev-vdW-DF2 against r²SCAN+rVV10": {"on_each_member's_sign": {"agree": 3, "disagree": 0}, "on_each_pair's_order": {"agree": 3, "disagree": 0}, "mean_difference": -0.453, "mean_absolute_difference_as_percent_of_the_mean_size": 9.5, "mean_absolute_difference_in_changes_between_members_as_percent_of_their_mean_size": 15.0}, "HSE06 against r²SCAN+rVV10": {"on_each_member's_sign": {"agree": 3, "disagree": 0}, "on_each_pair's_order": {"agree": 3, "disagree": 0}, "mean_difference": -0.993, "mean_absolute_difference_as_percent_of_the_mean_size": 20.9, "mean_absolute_difference_in_changes_between_members_as_percent_of_their_mean_size": 24.0}}}]}